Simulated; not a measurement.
{"formula": "TlAcI4", "space_group": "C2/m", "property": "spin–orbit splittings at the band edges", "method": {"name": "r²SCAN with spin–orbit coupling", "program": "dft", "known_error": "In our tests on 11 semiconductors with no atom heavier than tellurium, r²SCAN's split-off energies were typically 5% under the measured ones (in Carrier and Wei, arXiv:cond-mat/0403409), while its gaps are usually too narrow, and its spin splittings have had only one test against measurement (Sakano et al., arXiv:1205.3005)."}, "notes": ["The bands, and so the gap, were made self-consistent with spin–orbit coupling, with no atom moved.", "The crystal has an inversion, which with time reversal keeps every level twofold, so no band's spins are split.", "Coordinates of k are in the reciprocal axes of the conventional cell.", "The remaining notes are on the crystal's structure and ground state.", "Without spin–orbit coupling, the gap in r²SCAN+rVV10 of a halide of Tl or Pb is typically about 10% too narrow.", "With spin–orbit coupling a gap in r²SCAN+rVV10 is usually too narrow, so it needn't be nearer the real one than the gap without."], "values": {"r²SCAN_gap_without_the_coupling_eV": 2.7, "r²SCAN_gap_with_the_coupling_eV": 2.59, "valence_top_at": "zone-boundary point k = (0, 0, 0.5)", "conduction_bottom_at": "zone-boundary point k = (1, 0, 0)", "valence_spin_splitting_meV": 0, "valence_spin_splitting_coefficient_α_eV_Å": 0, "conduction_spin_splitting_meV": 0, "conduction_spin_splitting_coefficient_α_eV_Å": 0}, "structure": {"cell": {"a": 13.89, "b": 4.886, "c": 8.687, "beta": 102.42}, "sites": [["Tl", "2a", 0, 0, 0], ["Ac", "2d", 0, 0.5, 0.5], ["I", "4i", 0.132, 0, 0.3923], ["I", "4i", 0.3669, 0, 0.1477]], "relaxed_in": "r²SCAN+rVV10", "starting_structure": "a calculated one from the Alexandria database"}, "ground_state": {"method": "r²SCAN+rVV10", "program": "dft", "energy_above_hull_meV_per_atom": 94, "magnetic_order": "none"}, "notes_on_the_results": {"notes": ["Without the coupling, neither edge is a threefold level that lies clear of the other bands, so no split-off energy is given."]}, "run_times": {"this_property": ["r²SCAN single point, 2 runs (6 atoms): 11 s (36 k-points) and 47 s (162 k-points) on 4 vCPUs (Intel Xeon).", "r²SCAN single point with band energies, 2 runs (6 atoms, 36 k-points): 28 s (bands at 39 k-points) and 45 s (bands at 87 k-points) on 4 vCPUs (Intel Xeon).", "r²SCAN+SOC single point with band energies (6 atoms, 36 k-points, with a search for the band edges over many further k-points): 4.9 min on 16 vCPUs (Intel Xeon).", "Together these used 87 vCPU-minutes."]}}